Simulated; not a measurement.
{"formula": "K2NpMoO6", "space_group": "I4/mmm", "property": "electric field gradients and quadrupole couplings", "method": {"name": "r²SCAN+U (U = 1 eV on Np and 2.7 eV on Mo)", "program": "dft", "known_error": "In our tests on 74 crystals, none a known magnet or with a U, 83 quadrupole couplings lay typically 10% from the measured ones, but small ones can be far off, and in four salts with nearly degenerate d orbitals Fe's Mössbauer splittings were mostly 1.6 to 3 times too large."}, "notes": ["The gradients are for atoms at rest. Vzz is the tensor's principal value of largest size. A coupling is the size of eQVzz/h, for the isotope's tabulated quadrupole moment Q (Stone, IAEA, INDC(NDS)-0833, 2021). A site's number counts its element's sites in the structure's order.", "Spin–orbit coupling is left out, which can move the gradients at and beside Np. In our tests it moved some heavy elements' by next to nothing, and Bi's in Bi₂Se₃ by over half.", "The gradients are those of the magnetic state, whose order, uneven filling of the orbitals or slight distortion can give a site a gradient or an asymmetry that the structure's symmetry forbids. Where it makes a site's atoms differ, the largest is given. An NQR line leaves out the hyperfine field of that order, which would split it.", "The remaining notes are on the crystal's structure and ground state.", "The ground state's moments on neptunium are the spins alone, without the orbital moments that spin–orbit coupling brings. The real moments on neptunium, and their order, may be quite different, or they may vanish.", "The gap in r²SCAN+U may be too narrow, but a U on Mo or W can also open a gap in a crystal that is really a metal.", "r²SCAN+U can choose the wrong magnetic order, or give one to a crystal that really has none.", "With a U, an order of the d orbitals can distort a crystal far more than it really does."], "caution": "The crystal's structure or ground state is in some doubt; see the notes after the results.", "values": {"sites": {"K": {"Vzz_1e21_V_per_m2": 0.106, "asymmetry": 0.0, "Vzz_axis": "along c", "isotope": "39K", "quadrupole_coupling_size_MHz": 0.155, "highest_NQR_line_MHz": 0.077}, "Np": {"Vzz_1e21_V_per_m2": null}, "Mo": {"Vzz_1e21_V_per_m2": -6.55, "asymmetry": 0.0, "isotope": "95Mo", "quadrupole_coupling_size_MHz": 3.48, "highest_NQR_line_MHz": 1.05}, "O1": {"Vzz_1e21_V_per_m2": 5.14, "asymmetry": 0.0, "isotope": "17O", "quadrupole_coupling_size_MHz": 3.18, "highest_NQR_line_MHz": 0.955}, "O2": {"Vzz_1e21_V_per_m2": 4.03, "asymmetry": 0.69, "isotope": "17O", "quadrupole_coupling_size_MHz": 2.49, "highest_NQR_line_MHz": 0.695}}}, "structure": {"cell": {"a": 5.806, "c": 8.22}, "sites": [["K", "4d", 0, 0.5, 0.25], ["Np", "2a", 0, 0, 0], ["Mo", "2b", 0, 0, 0.5], ["O", "4e", 0, 0, 0.2452], ["O", "8h", 0.2567, 0.2567, 0]], "relaxed_in": "r²SCAN+U (U = 1 eV on Np and 2.7 eV on Mo)", "starting_structure": "a calculated one from the Alexandria database"}, "ground_state": {"method": "r²SCAN+U", "program": "dft", "energy_above_hull_meV_per_atom": 168, "magnetic_order": "antiferromagnetic"}, "notes_on_the_results": {"notes": ["In 10²¹ V/m², Vzz comes out as −2.35 (asymmetry 0.00) at Np. That isn't given as a value, since the f shell may be partly filled, and this calculation can't be relied on for which of its orbitals are filled.", "The remaining notes are on the crystal's structure and ground state.", "The crystal's structure is within 0.1 Å of space group Fm-3m.", "The crystal's relaxation began in space group Fm-3m with 10 atoms in the primitive cell, and didn't keep that symmetry.", "The electrons with a U may settle in several states, and this is the lowest that a search found in this cell."]}, "run_times": {"this_property": ["r²SCAN+U single point with electric field gradients (20 atoms, 150 k-points, spin-polarised): 31 s on 16 vCPUs (Intel Xeon)."]}}